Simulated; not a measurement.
{"material": "amorphous Si₅₆Al₂₂Zr₂₂ oxynitride with 22% N", "nominal_atomic_percent": {"Al": 8.14, "N": 13.86, "O": 49.14, "Si": 20.72, "Zr": 8.14}, "how_its_cells_were_made": "The learned potential PET-MAD-S 1.6 cooled 6 melts of about 100 atoms (starting temperature 3900 to 4300 K) at 86 to 95 K/ps, with its pressure corrected to DFT's, to 45% of their starting temperature, and then to 300 K in a few ps. VASP, in r²SCAN+rVV10 without spin, then relaxed each glass's atoms and volume at 0 K. Springs kept the hot anions from pairing. So fast a quench leaves more disorder than a real glass has, and the composition may really crystallise or unmix.", "cells": 6, "density": {"method": "The volume that VASP's r²SCAN+rVV10 gave after the learned potential's quench.", "known_error": "It was 4% from the measured density (root mean square) in 45 oxide glasses and dense films.", "g_per_cm3": 3.39}, "thermal_conductivity": {"method": "Calculated by the harmonic theory of Allen and Feldman, in r²SCAN+rVV10 without spin, by our plane-wave PAW DFT code. That relaxed each cell's atoms again at its volume, to 0.003 eV/Å, and found its force constants by perturbation theory, at 500 eV and Γ. They were interpolated to 4×4×4 wavevectors, with the long-ranged forces of the Born charges. A mode's diffusivity sums its couplings to the others by the heat flux, and we gave that sum's delta function a Gaussian's standard deviation of 1.4 to 1.5 meV, which is four spacings of the lower half of the modes. The modes have Bose–Einstein statistics, and the structure is frozen at every temperature. Anharmonicity, the long free paths of sound waves, any electrons' heat and a film's interfaces are left out.", "known_error": "It usually reads low, and it failed its check on films. For about 55 bulk oxide glasses at room temperature, it gave a median 0.8 of the measured value, and 0.65 to 1.1 for eight in ten. About a quarter of those were measured as diffusivities, which we multiplied by our own heat capacities. For 19 oxide and nitride films the median was 0.8 too, but that range was 0.5 to 1.6, and it predicted the changes between one laboratory's films no better than assuming none. In–Zn and In–Ga–Zn oxides read 0.45 to 0.75, and no oxide of Hf or Zr could be checked. Other temperatures are nearly unchecked, and the cold values can be much lower still, as Si₃N₄'s was at 100 K.", "numerical_tests": "In tests on three to fourteen oxide cells each, other k-points, a higher cutoff or HSE06 moved the value at 300 K by under 2%. Twice the atoms moved Al₂O₃'s by 2%, and SiO₂'s by −1 ± 8%. VASP's force constants, with our own sum, agreed within 3% in two cells.", "cautions": ["Some of these results are doubtful; see the notes after them."], "at_300_k_w_per_m_k": 0.922, "its_standard_error_over_the_cells": 0.02, "by_cell_at_300_k_w_per_m_k": {"1": 0.966, "2": 0.9, "3": 0.953, "4": 0.856, "5": 0.896, "6": 0.96}, "thermal_diffusivity_at_300_k_mm2_per_s": 0.438, "by_temperature_w_per_m_k": {"100 K": 0.412, "150 K": 0.602, "200 K": 0.742, "250 K": 0.845, "300 K": 0.922, "400 K": 1.03, "500 K": 1.09, "600 K": 1.13}, "notes_on_the_results": {"cautions": ["In cell 6, some interpolated modes away from Γ are imaginary, and are left out."]}}, "minimum_thermal_conductivity": {"method": "Cahill and Pohl's formula, for comparison, with the speeds of sound from Voigt's averages of VASP's r²SCAN+rVV10 elastic constants. For those a learned potential proposed how the ions follow a strain.", "known_error": "For about 75 oxides and nitrides, the value at 300 K was a median 1.0 times the measured one, and 0.7 to 1.6 for eight in ten. Such cells' Young's moduli average about a fifth under the measured ones, so the speeds are probably a tenth low.", "longitudinal_and_transverse_speeds_km_per_s": [6.57, 3.7], "at_300_k_w_per_m_k": 1.2, "at_high_temperature_w_per_m_k": 1.5}, "thermodynamics": {"method": "Our harmonic sums over the same r²SCAN+rVV10 modes of our DFT code, at constant volume.", "known_error": "They weren't checked against measurements. They leave out anharmonicity, expansion, the glass transition and the configurational entropy.", "heat_capacity_j_per_g_k": {"100 K": 0.205, "150 K": 0.338, "200 K": 0.451, "250 K": 0.545, "300 K": 0.621, "400 K": 0.731, "500 K": 0.803, "600 K": 0.849}, "vibrational_entropy_at_300_k_j_per_k_and_mole_of_atoms": 14.1, "zero_point_energy_mev_per_atom": 95.1}, "vibrations": {"method": "Our sums over the same harmonic r²SCAN+rVV10 modes and Allen–Feldman diffusivities of our DFT code, with the cells pooled. A participation ratio is 1 where all atoms share a mode's energy equally.", "known_error": "They weren't checked against measurements. In four cells of various glasses, VASP's wavenumbers agreed within about 5 cm⁻¹ (root mean square). So small a cell describes the lowest band poorly, and overstates a localised mode's participation ratio.", "columns": ["per cent of the modes", "their mean diffusivity in mm²/s", "per cent of the conductivity at 300 K", "their mean participation ratio at Γ", "per cent of the infrared intensity at Γ, by the Born charges of every cell"], "by_wavenumber_per_cm": {"0 to 100": [4.0, 0.944, 13.6, 0.26, 0.3], "100 to 200": [12.6, 0.58, 25.2, 0.38, 1.9], "200 to 300": [13.8, 0.477, 21.2, 0.44, 3.9], "300 to 400": [13.3, 0.412, 15.8, 0.45, 7.2], "400 to 500": [11.9, 0.342, 10.2, 0.44, 10.7], "500 to 600": [9.3, 0.3, 5.9, 0.35, 9.9], "600 to 700": [7.5, 0.247, 3.2, 0.27, 8.5], "700 to 800": [6.2, 0.177, 1.5, 0.21, 9.2], "800 to 900": [6.3, 0.184, 1.2, 0.17, 15.9], "900 to 1000": [6.7, 0.197, 1.1, 0.16, 15.0], "1000 to 1100": [5.2, 0.217, 0.7, 0.14, 11.2], "1100 to 1200": [3.0, 0.212, 0.3, 0.08, 5.7], "1200 to 1300": [0.3, 0.099, 0.0, 0.03, 0.5]}}, "dielectric_response": {"method": "Perturbation theory in r²SCAN+rVV10 by our DFT code, on a shifted 2×2×2 mesh, with the ions' part from the harmonic modes at Γ. One soft mode can dominate that part in a cell, so these are medians over every cell.", "known_error": "These weren't themselves checked against measurements. In 356 oxide cells both constants were a median 2% above those of a method in VASP, whose static constant erred by about 25% against measured oxides. That one was 1.6 to 1.8 times too high for five of nine films with much La or Zr, and only 0.4 to 0.6 of the four highest measured constants, those of Nb₂O₅, SrTa₂O₆, LaLuO₃ and a bismuth borate.", "electronic_dielectric_constant": 3.3, "static_dielectric_constant": 9.08, "mean_born_charges_e": {"Al": 2.83, "N": -2.33, "O": -1.96, "Si": 3.32, "Zr": 4.51}}, "run_times": ["r²SCAN+rVV10 relaxation, perturbation theory with a field and Allen–Feldman sums in our DFT code, 6 runs (97 to 103 atoms): 367 to 431 s each on 16 vCPUs (AMD EPYC)."]}